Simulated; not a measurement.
{"reaction": "Mo(OMe)6 + H2O → Mo(OH)(OMe)5 + MeOH", "what": "Exchange of OMe in hexamethoxomolybdenum with H2O, in the gas", "ligands": {"OMe": "methoxo", "OH": "hydroxo"}, "about": "Each species is calculated as one uncharged molecule in vacuum, in its lowest form found, whatever its form in a real solid, liquid or vapour. Molecules are chosen to fill series, and some have never been made.", "series": ["Exchange of X in MoX6 with H2O, in the gas"], "method": {"program": "The DFT code, in Gaussian basis sets, with all electrons and scalar relativity (X2C).", "structures": "Shapes, conformers and spins were searched with the learned potential OrbMol-v2. The lowest few of each spin were then relaxed in PBE0-D3(BJ), which also gave the harmonic vibrations. That used x2c-TZVPPall on C and H, and the energies' basis on other atoms.", "energies": "Single points on those structures, each with a search for lower electronic states, in x2c-TZVPPall (quadruple zeta from K on) with added diffuse functions, and with no counterpoise correction. Open shells are unrestricted, and so is a singlet where that lowers it. Each species has the spin that is lowest in ωB97M-V, which is the main method. ωB97M(2) is a double hybrid.", "CCSD(T)": "On restricted Hartree–Fock orbitals, in x2c-TZVPPall, plus MP2's change on going to x2c-QZVPPall with added diffuse functions. Hf to Hg instead have cc-pwCVTZ-PP and cc-pwCVQZ-PP, with core potentials. The valence is correlated, with any shells just under it, and the rest is frozen. It isn't extrapolated to a complete basis.", "thermal_terms": "An ideal gas at 1 bar, of rigid rotors with PBE0-D3(BJ)'s unscaled harmonic vibrations. The entropy of modes under about 100 cm⁻¹ is damped by Grimme's formula. Only one conformer counts, so entropies and free energies of floppy molecules are rough. All the methods share these terms, and the spin–orbit shift.", "charges_and_bond_orders": "Intrinsic charges and spin populations come from the DFT code's own form of intrinsic atomic orbitals, and bond orders are Wiberg–Mayer indices in similar orbitals.", "spin_orbit_coupling": "Its shift is that of self-consistent two-component PBE0, in a triple-zeta basis with spin–orbit core potentials on heavy atoms. A light degenerate radical has its first-order lowering instead, and a free F, Cl or Br atom has its hydride's shift plus that lowering (an atom's from the DFT code's built-in PBE atom)."}, "check_against_measurements": "This reaction counts as unchecked, as the check had too few cases like it. On 30 measured exchange enthalpies (nearly all the mean, per ligand, of replacing all of a centre's halides, methyls or hydrides with HF or water), ωB97M-V is off by a mean of 5 kJ/mol (11%), and passes the marks that were set beforehand.", "check_of_the_search": "Of 139 random reactions that were searched again, with 2.5 times the effort and other random starts, 0 of 263 species and 2 of 32 saddles came out over 4 kJ/mol lower. The largest fall in a barrier was 41 kJ/mol (13%). The reaction enthalpies moved by a mean of 0.1 kJ/mol (0.04%). That leaves out 1 whose repeat hadn't ended.", "products_less_reactants": {"enthalpy_at_298_K_kJ_per_mol": {"ωB97M-V": 15.0, "PBE0-D3(BJ)": 17.2, "r²SCAN-D4": 18.8, "ωB97M(2)": 17.8, "CCSD(T)": 19.2}, "agreement": "The 5 values agree on its sign. They span 4 kJ/mol, or 28% of ωB97M-V's.", "its_parts_kJ_per_mol": {"ωB97M-V electronic energy": 12.7, "spin–orbit shift": 0.0, "PBE0-D3(BJ) zero-point energy": 6.2, "heating to 298 K": -3.8}, "PBE0-D3(BJ)_entropy_at_298_K_J_per_mol_K": 17, "ωB97M-V_Gibbs_energy_at_1_bar_kJ_per_mol": {"298 K": 10, "500 K": 5, "700 K": 0}, "D3(BJ)_dispersion's_part_of_PBE0's_value_kJ_per_mol": 6.1}, "barrier": {"path": "One step, in the reactant's spin, in which one molecule of the co-reactant binds to the centre, and passes a hydrogen to the leaving ligand's donor atom. No other mechanism was searched, and one may be faster. Any complex of the two reactants isn't calculated here. Where a Lewis acid meets a base such as NH3 or H2O, the barrier from their complex can be higher by 100 kJ/mol or more.", "search": "It's the lowest found in 48 tries with the learned potential OrbMol-v2, refined in PBE0-D3(BJ). Only the potential's own saddle, which lies close by, was followed downhill to both sides.", "check_against_measurements": "This kind of step is unchecked, as the check had no such case. A check on 9 measured activation energies (of β-hydride elimination from alkyls of B, Al and Ga, and of the decay of SiH4, Si2H6 and GeH4) missed its marks, as only 5 gave a saddle in PBE0. With ωB97M-V added for such saddles, 9 of the same cases give one, and ωB97M-V is off by a mean of 10 kJ/mol (6.3%), and most on Si2H6, whose saddle lies under its products. Its changes between like molecules are 83% off, and too few are clear for a verdict.", "from_the_separate_reactants_to_the_saddle_without_tunnelling": {"enthalpy_at_298_K_kJ_per_mol": {"ωB97M-V": 57.3, "PBE0-D3(BJ)": 58.5, "r²SCAN-D4": 46.3, "ωB97M(2)": 58.0, "CCSD(T)": 57.4}, "agreement": "The 5 values agree on its sign. They span 12 kJ/mol, or 21% of ωB97M-V's.", "its_parts_kJ_per_mol": {"ωB97M-V electronic energy": 61.1, "spin–orbit shift": 0.0, "PBE0-D3(BJ) zero-point energy": 4.4, "heating to 298 K": -8.2}, "PBE0-D3(BJ)_entropy_at_298_K_J_per_mol_K": -178, "ωB97M-V_Gibbs_energy_at_1_bar_kJ_per_mol": {"298 K": 110, "500 K": 145, "700 K": 179}, "D3(BJ)_dispersion's_part_of_PBE0's_value_kJ_per_mol": -12.9}, "saddle_in_PBE0-D3(BJ)": {"imaginary_wavenumber_cm⁻¹": 635, "breaking": [{"bond": "O–H", "length_Å": 1.166, "order": 0.44}, {"bond": "Mo–O", "length_Å": 2.221, "order": 0.39}], "forming": [{"bond": "O–H", "length_Å": 1.201, "order": 0.4}, {"bond": "Mo–O", "length_Å": 2.242, "order": 0.36}], "moving_hydrogen's_intrinsic_charge_e": 0.37, "centre's_intrinsic_charge_e": 1.89, "atoms_Å": "Mo 0.000 0.000 0.000; C -1.941 0.038 -2.387; O -1.237 -0.492 -1.312; H -1.262 0.357 -3.186; H -2.601 -0.736 -2.786; H -2.527 0.903 -2.072; C 2.068 -2.124 0.294; O 1.456 -1.128 -0.464; H 2.396 -1.738 1.266; H 1.386 -2.959 0.473; H 2.944 -2.475 -0.258; C -1.747 -2.053 1.158; O -0.444 -1.624 0.908; H -2.228 -2.329 0.212; H -1.705 -2.931 1.807; H -2.360 -1.280 1.632; C -0.589 3.133 -0.006; O -0.699 1.963 -0.766; H -1.106 3.945 -0.526; H -1.062 2.989 0.967; H 0.454 3.423 0.155; C 2.626 1.272 0.682; O 1.295 0.975 0.977; H 2.693 2.223 0.144; H 3.078 0.495 0.062; H 3.172 1.364 1.625; C -0.938 0.587 2.717; O -1.149 0.692 1.342; H -0.725 -0.443 3.022; H -0.087 1.214 3.006; H -1.836 0.937 3.232; O 1.064 0.958 -1.725; H 0.194 1.709 -1.528; H 1.014 0.407 -2.507"}}, "rates": {"method": "Transition-state theory for this one path, with no tunnelling or recrossing, for a free precursor molecule in 100 Pa of the co-reactant. It's capped where the step or its reverse would outrun the collisions of hard spheres 5 Å across. Where the two bind by over about 90 kJ/mol, most of the precursor can be held as their complex, and reacts more slowly than this. It's the forward rate alone, in the high-pressure limit, so a small molecule at a reactor's pressure can be far slower, and a surface far faster. The rates aren't checked against measurements, and an error of 10 kJ/mol changes one 8-fold at 300 °C. The methods share their entropies, whose error can be tenfold too, and isn't in the spread.", "200 °C": {"log10_of_the_rate_per_s": {"ωB97M-V": -5.5, "PBE0-D3(BJ)": -5.6, "r²SCAN-D4": -4.3, "ωB97M(2)": -5.6, "CCSD(T)": -5.5}, "spread_across_methods_in_powers_of_ten": 1.3, "in_ωB97M-V": {"set_by": "the saddle", "ΔH_kJ_per_mol": 57, "log10_of_the_prefactor_of_exp(−ΔH/RT)_per_s": 0.8}}, "300 °C": {"log10_of_the_rate_per_s": {"ωB97M-V": -4.3, "PBE0-D3(BJ)": -4.4, "r²SCAN-D4": -3.3, "ωB97M(2)": -4.3, "CCSD(T)": -4.3}, "spread_across_methods_in_powers_of_ten": 1.1, "in_ωB97M-V": {"set_by": "the saddle", "ΔH_kJ_per_mol": 57, "log10_of_the_prefactor_of_exp(−ΔH/RT)_per_s": 0.9}}, "400 °C": {"log10_of_the_rate_per_s": {"ωB97M-V": -3.4, "PBE0-D3(BJ)": -3.5, "r²SCAN-D4": -2.5, "ωB97M(2)": -3.4, "CCSD(T)": -3.4}, "spread_across_methods_in_powers_of_ten": 0.9, "in_ωB97M-V": {"set_by": "the saddle", "ΔH_kJ_per_mol": 58, "log10_of_the_prefactor_of_exp(−ΔH/RT)_per_s": 1.1}}}, "species": [{"species": "Mo(OMe)6", "name": "hexamethoxomolybdenum", "formula": "C6H18MoO6", "spin": "singlet", "starts_relaxed": {"by the learned potential": 48, "by DFT, until clearly higher": 2}, "in_PBE0-D3(BJ)": {"bonds_to_the_centre": [{"ligand": "OMe", "count": 4, "distances_Å": {"Mo–O": 1.9}, "bond_order": 0.83, "relaxed_force_constant_N_per_m": 288, "ligand's_intrinsic_charge_e": -0.32}, {"ligand": "OMe", "count": 2, "distances_Å": {"Mo–O": 1.88}, "bond_order": 0.9, "relaxed_force_constant_N_per_m": 307, "ligand's_intrinsic_charge_e": -0.28}], "angles_degrees": {"O–Mo–O": [83, 85, 87, 88, 89, 102, 103, 166]}, "centre's_charge_e": {"intrinsic": 1.89, "Bader": 2.9}, "dipole_moment_D": 0.18, "highest_filled_level_eV": -7.44, "orbital_gap_eV": 5.15, "zero_point_energy_kJ_per_mol": 663.2, "entropy_at_298_K_J_per_mol_K": 598, "strongest_harmonic_infrared_bands_[cm⁻¹,km/mol]": [[582, 933], [1120, 355], [1135, 401], [1145, 289], [1179, 274]], "atoms_Å": "Mo 0.000 0.000 0.000; C -1.163 0.119 -2.737; O -1.202 -0.353 -1.429; H -0.167 -0.006 -3.177; H -1.895 -0.419 -3.344; H -1.401 1.189 -2.749; C 1.409 -1.866 -1.842; O 1.342 -0.642 -1.183; H 1.609 -2.664 -1.117; H 0.464 -2.101 -2.344; H 2.214 -1.842 -2.580; C -0.304 -2.119 2.120; O 0.119 -1.659 0.876; H -0.213 -3.208 2.142; H 0.317 -1.697 2.918; H -1.342 -1.827 2.300; C 0.180 3.002 0.194; O -0.141 1.817 -0.461; H 0.125 3.826 -0.521; H -0.525 3.194 1.009; H 1.187 2.940 0.616; C 2.609 -0.001 1.393; O 1.404 0.640 1.117; H 3.165 -0.169 0.463; H 2.444 -0.976 1.866; H 3.208 0.627 2.058; C -2.725 0.834 0.790; O -1.524 0.212 1.123; H -2.568 1.881 0.509; H -3.187 0.322 -0.062; H -3.404 0.787 1.646"}}, {"species": "H2O", "name": "water", "formula": "H2O", "smiles": "O", "spin": "singlet"}, {"species": "Mo(OH)(OMe)5", "name": "hydroxopentamethoxomolybdenum", "formula": "C5H16MoO6", "spin": "singlet", "starts_relaxed": {"by the learned potential": 48, "by DFT, until clearly higher": 3}, "in_PBE0-D3(BJ)": {"bonds_to_the_centre": [{"ligand": "OH", "count": 1, "distances_Å": {"Mo–O": 1.91}, "bond_order": 0.87, "relaxed_force_constant_N_per_m": 308, "ligand's_intrinsic_charge_e": -0.36}, {"ligand": "OMe", "count": 4, "distances_Å": {"Mo–O": 1.887}, "bond_order": 0.88, "relaxed_force_constant_N_per_m": 310, "ligand's_intrinsic_charge_e": -0.29}, {"ligand": "OMe", "count": 1, "distances_Å": {"Mo–O": 1.918}, "bond_order": 0.79, "relaxed_force_constant_N_per_m": 258, "ligand's_intrinsic_charge_e": -0.36}], "angles_degrees": {"O–Mo–O": [79, 82, 84, 86, 87, 88, 90, 104, 106, 109, 160, 162, 164]}, "centre's_charge_e": {"intrinsic": 1.91, "Bader": 2.9}, "dipole_moment_D": 1.19, "highest_filled_level_eV": -7.55, "orbital_gap_eV": 5.04, "zero_point_energy_kJ_per_mol": 590.9, "entropy_at_298_K_J_per_mol_K": 566, "strongest_harmonic_infrared_bands_[cm⁻¹,km/mol]": [[577, 271], [593, 459], [1115, 460], [1140, 348], [1178, 234]], "atoms_Å": "Mo 0.000 0.000 0.000; O 0.879 -1.693 -0.092; H 1.600 -1.741 0.541; C -0.428 -1.186 -2.691; O -0.931 -0.637 -1.513; H 0.363 -0.558 -3.114; H -0.002 -2.172 -2.479; H -1.239 -1.290 -3.415; C 0.430 2.074 -2.094; O 0.926 1.119 -1.212; H 1.232 2.420 -2.750; H 0.036 2.926 -1.527; H -0.385 1.667 -2.703; C 2.034 1.494 1.528; O 1.428 0.266 1.253; H 2.853 1.333 2.233; H 2.438 1.929 0.607; H 1.324 2.209 1.957; C -1.902 -2.067 0.889; O -1.371 -0.786 1.045; H -1.133 -2.830 1.048; H -2.296 -2.185 -0.127; H -2.715 -2.204 1.606; C -1.605 1.897 1.720; O -0.821 1.580 0.614; H -2.007 2.905 1.591; H -2.422 1.178 1.825; H -1.006 1.871 2.637"}}, {"species": "MeOH", "name": "methanol", "formula": "CH4O", "smiles": "CO", "spin": "singlet"}], "run_times": ["search over shapes, conformers and spins, with the learned potential OrbMol-v2, 4 runs (3 to 31 atoms): 13 to 669 s each on 4 vCPUs (AMD EPYC).", "PBE0-D3(BJ) relaxations and vibrations, in the DFT code, 2 runs (28 to 31 atoms): 797 to 826 s each on 16 vCPUs (AMD EPYC).", "single points in four functionals, with PBE0's charges and bond orders, in the DFT code, 3 runs (28 to 34 atoms): 208 to 341 s each on 16 vCPUs (AMD EPYC).", "PBE0-D3(BJ) relaxations and vibrations, in the DFT code, 2 runs (3 to 6 atoms): 7 to 16 s each on 4 vCPUs (AMD EPYC).", "single points in four functionals, with PBE0's charges and bond orders, in the DFT code, 2 runs (3 to 6 atoms): 13 to 20 s each on 4 vCPUs (AMD EPYC).", "PBE0 single points without and with spin–orbit coupling, in the DFT code, 2 runs (31 to 34 atoms): 34 to 38 s each on 16 vCPUs (AMD EPYC).", "CCSD(T) in a triple-zeta basis, and MP2 in a quadruple-zeta one, in the DFT code, 3 runs (28 to 34 atoms): 64 to 104 s each on one H200.", "PBE0 single points without and with spin–orbit coupling, in the DFT code, 2 runs (3 to 6 atoms): 3 to 7 s each on 4 vCPUs (AMD EPYC).", "CCSD(T) in a triple-zeta basis, and MP2 in a quadruple-zeta one, in the DFT code, 2 runs (3 to 6 atoms): 3 to 5 s each on 4 vCPUs (AMD EPYC).", "PBE0 single points without and with spin–orbit coupling, in the DFT code (28 atoms): 45 s on 8 vCPUs (AMD EPYC).", "search for the saddle point, with the learned potential OrbMol-v2 (34 atoms): 1,453 s on 4 vCPUs (AMD EPYC).", "PBE0-D3(BJ) saddle search and vibrations, in the DFT code (34 atoms): 434 s on 16 vCPUs (AMD EPYC)."]}